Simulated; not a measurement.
{"formula": "Cs2MnSn3O8", "space_group": "R3m", "property": "band gap", "method": {"name": "HSE06, without phonons or spin–orbit coupling, but for the values that name the coupling", "program": "dft", "known_error": "In our tests on eight chalcogenides of divalent manganese, HSE06 missed the measured gap by 0.3 eV on average, and was about 1 eV too narrow in the one oxide."}, "notes": ["Whether the gap is direct is judged in the zone of the magnetic cell, which is twice as large as the crystal's primitive cell and folds its bands.", "That is with the moments along c, and is only an estimate, since a magnet's band edges may be other states in the two methods.", "The remaining notes are on the crystal's structure and ground state.", "r²SCAN+U can choose the wrong magnetic order, or give one to a crystal that really has none."], "values": {"band_gap_eV": 2.13, "gap_type": "direct", "least_direct_gap_eV": 2.13, "band_gap_with_spin_orbit_eV": 2.13, "sizes_of_the_largest_moments_within_atomic_spheres_μB": {"Mn": 4.21}}, "structure": {"cell": {"a": 6.395, "c": 21.647}, "sites": [["Cs", "3a", 0, 0, 0], ["Cs", "3a", 0, 0, 0.353], ["Mn", "3a", 0, 0, 0.5148], ["Sn", "9b", 0.1662, 0.8338, 0.8348], ["O", "3a", 0, 0, 0.2184], ["O", "3a", 0, 0, 0.7841], ["O", "9b", 0.1597, 0.8403, 0.1217], ["O", "9b", 0.1783, 0.8217, 0.5512]], "relaxed_in": "r²SCAN+U (U = 1.7 eV on Mn)", "starting_structure": "a guess, made by putting other elements into another crystal's structure, and relaxing or resizing it with learned potentials"}, "ground_state": {"method": "r²SCAN+U", "program": "dft", "energy_above_hull_meV_per_atom": 0, "band_gap_eV": 1.25, "band_gap_with_spin_orbit_eV": 1.25, "magnetic_order": "antiferromagnetic"}, "notes_on_the_results": {"notes": ["Spin–orbit coupling doesn't change the gap in r²SCAN+U on this structure, and so is taken not to change HSE06's."]}, "run_times": {"this_property": ["HSE06 single point with band energies (28 atoms, 16 k-points, bands at 4 k-points, spin-polarised): 87 s on 16 vCPUs (AMD EPYC)."]}}